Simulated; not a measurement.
{"formula": "CaMg6Ag4", "space_group": "P-6m2", "property": "orbital make-up of the electronic states", "method": {"name": "r²SCAN, with Löwdin's projections of the states", "program": "our DFT code", "known_error": "In our tests on 61 crystals, our DFT code and VASP agreed within 0.05 eV on a centre and 1 point on a share nine times in ten, but another choice of orbitals often changes a share by 10 to 60% of itself, and typically moves a centre by 0.1 eV, or by 0.3 for an early metal's d and 0.7 for a metal's p."}, "notes": ["Our DFT code projects the states on free atoms' orbitals, made orthogonal by Löwdin's method, and our own script averages over energy, so counts and shares are approximate.", "A shell's centre is the mean energy of the middle 80% of its filled states, over all its element's atoms, and its marks are the means around their 10% and 90% points. Its count includes its share of the bonds, so a formally empty shell has one too.", "Energies are from the Fermi level, and states are counted down to −12 eV. A shell may have gaps between its marks, so its centre is a mean and needn't be a level. Weight in a distant band can pull a mark far out, and the centre too.", "Densities of states are of both spins, and are converged to about 5%, except beside narrow peaks and in dips. Those at the Fermi level are averaged over about 0.1 eV, so beside a steep edge they take in its tail.", "The empty d shell of Ca is projected on for the shares, and not for the counts.", "The d shell of Ca is wide enough to take in part of the neighbours' states, so its weight at the Fermi level can be too high."], "caution": "Some of these results are doubtful; see the notes after them.", "values": {"filled_shells": {"Ag 4d": {"electrons_per_atom": 9.9, "centre_eV": -5.38, "lower_mark_eV": -5.9, "upper_mark_eV": -4.8}}, "states_at_the_fermi_level_per_eV_per_atom": 0.43, "mean_states_per_eV_per_atom_in_ranges_from_the_fermi_level": {"−1.5 to 0 eV": 0.35, "−0.3 to 0 eV": 0.4, "0 to 0.3 eV": 0.47, "0 to 1.5 eV": 0.37}, "shares_at_the_fermi_level_percent": {"Ca 3d": 16, "Ag 4d": 2, "the rest": 81}, "states_at_the_fermi_level_per_eV_per_atom_of_its_element": {"Ca 3d": 0.77, "Ag 4d": 0.027}}, "structure": {"cell": {"a": 7.852, "c": 4.433}, "sites": [["Ca", "1a", 0, 0, 0], ["Mg", "3j", 0.5329, 0.4671, 0], ["Mg", "3k", 0.2003, 0.7997, 0.5], ["Ag", "1c", "1/3", "2/3", 0], ["Ag", "3k", 0.7938, 0.2062, 0.5]], "relaxed_in": "r²SCAN", "starting_structure": "a calculated one from the Alexandria database"}, "ground_state": {"method": "r²SCAN", "program": "our DFT code", "energy_above_hull_meV_per_atom": 43, "magnetic_order": "none"}, "notes_on_the_results": {"notes": ["Within 1.5 eV of the Fermi level the density of states, per eV and atom and averaged over about 0.1 eV, is highest (0.48) at +0.20 eV. Within 1.5 eV of the Fermi level it is lowest (0.26) at +1.10 eV.", "The rest of the states lies in shells that aren't named, such as most elements' outer s, or in no orbital, as between the atoms. At the Fermi level it is so large that the named shells are a poor description. Most metals' empty p shells aren't projected on, so their neighbours' counts and shares take in part of that weight."]}, "run_times": {"this_property": ["Our DFT code, r²SCAN single point with density of states, 2 runs (11 atoms, 288 k-points, 1,500-point k-mesh for the density of states): 29 to 36 s each on 16 vCPUs (AMD EPYC).", "Of these, the runs added for the analysis of the shells (methods run: r²SCAN) used 7.7 vCPU-minutes.", "Of these, the runs added for the analysis of the Fermi level (methods run: r²SCAN) used 9.6 vCPU-minutes.", "A calculation may also rest on runs that weren't added for it."]}}